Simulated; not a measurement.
{"formula": "Pd2Sn8Sb", "space_group": "P1", "property": "electric field gradients and quadrupole couplings", "method": {"name": "r²SCAN", "program": "our DFT code", "known_error": "In our tests on 74 crystals, 83 quadrupole couplings of various elements lay typically 10% from the measured ones, and within 25% four times in five, though small ones can be far off."}, "notes": ["The gradients are for atoms at rest. Vzz is the tensor's principal value of largest size. A coupling is the size of eQVzz/h, for the isotope's tabulated quadrupole moment Q (Stone, IAEA, INDC(NDS)-0833, 2021). A site's number counts its element's sites in the structure's order.", "Spin–orbit coupling is left out, which can move the gradients at and beside Sn and Sb. In our tests it moved some heavy elements' by next to nothing, and Bi's in Bi₂Se₃ by over half.", "The remaining notes are on the crystal's structure and ground state.", "r²SCAN puts grey tin, the reference for Sn, about 0.1 eV per atom too far below white tin, the metal (against the real difference in Mehl et al., arXiv:2010.07168). So a metal's formation energy can be about 0.1 eV too high for each Sn atom, as our fit to measured intermetallics also finds, with a wide scatter. That changes its energy above the hull only where elemental Sn is a competing phase."], "caution": "Some of these results are doubtful; see the notes after them.", "values": {"sites": {"Pd1": {"Vzz_1e21_V_per_m2": 1.93, "asymmetry": 0.68, "isotope": "105Pd", "quadrupole_coupling_size_MHz": 30.8, "highest_NQR_line_MHz": 8.6}, "Pd2": {"Vzz_1e21_V_per_m2": 1.21, "asymmetry": 0.47, "isotope": "105Pd", "quadrupole_coupling_size_MHz": 19.3, "highest_NQR_line_MHz": 5.56}, "Sn1": {"Vzz_1e21_V_per_m2": -11.6, "asymmetry": 0.53}, "Sn2": {"Vzz_1e21_V_per_m2": 12.0, "asymmetry": 0.35}, "Sn3": {"Vzz_1e21_V_per_m2": -11.0, "asymmetry": 0.7}, "Sn4": {"Vzz_1e21_V_per_m2": -6.76, "asymmetry": 0.86}, "Sn5": {"Vzz_1e21_V_per_m2": 6.23, "asymmetry": 0.23}, "Sn6": {"Vzz_1e21_V_per_m2": -10.8, "asymmetry": 0.88}, "Sn7": {"Vzz_1e21_V_per_m2": -5.4, "asymmetry": 0.41}, "Sn8": {"Vzz_1e21_V_per_m2": -9.43, "asymmetry": 0.89}, "Sb": {"Vzz_1e21_V_per_m2": 8.59, "asymmetry": 0.74, "Vzz_axis": "at 71° to its shortest bond (to Sn)", "isotope": "121Sb", "quadrupole_coupling_size_MHz": 113, "highest_NQR_line_MHz": 31.2}}}, "structure": {"cell": {"a": 5.167, "b": 6.528, "c": 8.894, "alpha": 85.53, "beta": 81.65, "gamma": 75.48}, "sites": [["Pd", "1a", 0, 0, 0], ["Pd", "1a", 0.3881, 0.9664, 0.7258], ["Sn", "1a", 0.4063, 0.6435, 0.952], ["Sn", "1a", 0.4095, 0.7486, 0.4732], ["Sn", "1a", 0.4659, 0.1743, -0.0222], ["Sn", "1a", 0.5731, 0.2687, 0.5478], ["Sn", "1a", 0.7756, 0.7011, 0.1685], ["Sn", "1a", 0.9246, 0.7891, 0.7409], ["Sn", "1a", 0.9757, 0.0338, 0.3115], ["Sn", "1a", 0.9714, 0.3174, 0.7568], ["Sb", "1a", 0.2323, 0.3825, 0.2725]], "relaxed_in": "r²SCAN", "starting_structure": "a calculated one from the Alexandria database"}, "ground_state": {"method": "r²SCAN", "program": "our DFT code", "energy_above_hull_meV_per_atom": 130, "magnetic_order": "none"}, "notes_on_the_results": {"notes": ["By Löwdin's projections, Sb's p orbital along the axis of Vzz holds 1.03 electrons, and the two across it 1.09 each on average. These counts move charge from anions to cations, so they compare only between sites with like neighbours, and to about 0.03 electron. In our tests an imbalance of under 0.2 electron followed the gradient poorly.", "The gradient at Pd1 and Pd2 is what is left of large parts that cancel. In our repeats of gradients over 0.3 × 10²¹ V/m² that passed our other checks, our DFT code's and VASP's sizes differed by over a quarter at 3 of 36 sites of Pd and 12 of 55 of Pt.", "At Pd1, Pd2, Sn1, Sn2, Sn3, Sn4, Sn5, Sn6, Sn7 and Sn8, a coarser mesh of k-points may change the gradient by up to a quarter, or by 0.04 × 10²¹ V/m² where it is small.", "Where the asymmetry is near 1, Vzz's sign and axis say little.", "The remaining notes are on the crystal's structure and ground state.", "The crystal's relaxation moved far from the starting structure."]}, "run_times": {"this_property": ["Our DFT code, r²SCAN single point with electric field gradients, 2 runs (11 atoms): 54 s (726 k-points) and 65 s (350 k-points) on 16 vCPUs.", "Our DFT code, r²SCAN single point (11 atoms, 350 k-points): 2.1 min on 16 vCPUs (Intel Xeon).", "Together these used 65 vCPU-minutes."]}}